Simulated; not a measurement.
{"formula": "AgMg2InTe4", "space_group": "I-42m", "property": "point defect", "of": {"defect": "N on Te's site"}, "method": {"name": "r²SCAN+rVV10 supercell at one k-point, searched from several starting structures in PBEsol, corrected for its size, and set against HSE06's band edges", "program": "VASP 6.6.1, with our DFT code for the band edges and the permittivity, and pydefect 0.10.1 for the correction", "known_error": "Twenty-four acceptors' levels were 0.26 eV from measured ones on average, and mostly too deep; formation energies were 0.5 eV off for Schottky and Frenkel pairs, nearly all in halides, and a like calculation of neutral oxygen vacancies was 0.8 eV off."}, "notes": ["Charges from +1 to −1 were calculated, in a supercell of 48 atoms whose images lie 12.1 Å apart. There, at one mean-value k-point, away from Γ, VASP relaxed eight defect structures with PBEsol, and then, with r²SCAN+rVV10, the best at each charge that the defect held. A relaxation stops, often at its first step in the second functional, once it is predicted to gain under 4 meV more in the first or 8 meV in the second, and that gain is counted. One that runs out of steps may have up to 50 meV left. The size correction (after Kumagai and Oba) uses a static permittivity of 8.8 to 9.1 by axis.", "Only the nearest neighbours are listed, so longer bonds may be left out.", "The remaining notes are on the crystal's structure and ground state.", "r²SCAN+rVV10 puts Cu's and Ag's filled d levels too high, so such a compound's gap is typically 0.6 to 1.1 eV too narrow, and can close.", "With spin–orbit coupling a gap in r²SCAN+rVV10 is usually too narrow, so it needn't be nearer the real one than the gap without."], "caution": "Some of these results are doubtful; see the notes after them.", "structure": {"cell": {"a": 6.484, "c": 12.718}, "sites": [["Ag", "2a", 0, 0, 0], ["Mg", "4d", 0, 0.5, 0.25], ["In", "2b", 0, 0, 0.5], ["Te", "8i", 0.2496, 0.2496, 0.1259]], "relaxed_in": "r²SCAN+rVV10", "starting_structure": "a calculated one from the Alexandria database"}, "values": {"stable_charges": null, "transition_levels": null, "formation_energy_with_fermi_level_at_valence_band_top_eV": null, "formation_energy_with_fermi_level_in_mid_gap_eV": null}, "ground_state": {"method": "r²SCAN+rVV10", "program": "our DFT code", "energy_above_hull_meV_per_atom": 9, "magnetic_order": "none"}, "notes_on_the_results": {"notes": ["The band edges are HSE06's, by our DFT code, 2.1 eV apart. Aligned by the mean electrostatic potential, HSE06's valence-band top lies 0.29 eV below r²SCAN+rVV10's, and its conduction-band bottom 0.13 eV above r²SCAN+rVV10's, whose gap is 1.64 eV with the supercell's settings. These values leave out spin–orbit coupling, which narrows the ground state's gap by 0.22 eV. Unless it is said below, a deep level stays put while those edges move, so its depth changes by that edge's shift.", "The defect's levels aren't settled, since at a charge of +1 the whole cell rearranged. Started from the same rearrangement, the perfect supercell gains nothing that matters in PBEsol, so the rearrangement is the defect's own, and reaches too far for this cell.", "The study goes on without counting those runs of the defect, so none of the numbers below is settled. That leaves no calculated state at a charge of +1, though one there may be stable. It may lie far lower, so any formation energy below may be far too high, and any charge beyond those that were calculated is a guess. As the Fermi level rises through the gap, the defect's charge goes from 0 to −1. (0/−1) is shallow: no deeper state of its hole was found, and a hydrogen-like model with a calculated band mass of 0.87 free-electron masses binds it by roughly 0.15 eV.", "At a charge of −1, it has 2 Mg at 2.02 Å, 1 In at 2.14 Å and 1 Ag at 2.27 Å, where Te had 2 Mg at 2.78 Å, 1 Ag at 2.79 Å and 1 In at 2.80 Å, and one Ag atom has moved 0.8 Å towards the defect's site.", "Formation energy, not settled: 2.58 eV with the Fermi level in mid-gap (3.46 eV at the valence-band top and 1.55 eV at the conduction-band bottom), under the conditions of growth that favour the defect most, with chemical potentials, counted from the elements at 0 K, of −1.03 eV for N and −0.41 eV for Te, in equilibrium with elemental Ag, N₂ gas at 1000 K and 1 bar, solid MgTe from the Materials Project, solid AgInTe₂ from the Materials Project and solid MgIn₂Te₄ from the Materials Project. These energies put the crystal 9 meV per atom above its competing phases of other formulas, which is within the functional's error, so it is taken as level with them, which narrows the chemical potentials' range or fixes them.", "At a charge of +1 at least one starting structure didn't settle, or rearranged the whole cell, and is left out.", "These further numbers aren't settled. A state at a charge of +1 isn't counted, since the whole cell rearranged. If it is counted, then by r²SCAN+rVV10's own states, at +1 and −1, the uncounted state at a charge of +1 misses being stable by 0.75 eV."]}, "run_times": {"this_property": ["Our DFT code, r²SCAN single point, 2 runs (8 atoms): 8 s (32 k-points) and 9 s (147 k-points) on 4 vCPUs.", "Our DFT code, r²SCAN single point with band energies, 3 runs (8 atoms): from 5 s (32 k-points, bands at 3 k-points) to 9 s (32 k-points, bands at 39 k-points) on 4 vCPUs, summing to 22 s.", "Our DFT code, HSE06 single point with band energies (8 atoms, 32 k-points, bands at 1 k-point): 38 s on 16 vCPUs (AMD EPYC).", "Our DFT code, r²SCAN DFPT Γ-point phonons, permittivity and Born charges with their ground state (8 atoms, 75 k-points, 7×7×7 k-mesh for the density and further k-points of its own for the field's response): 67 s on 16 vCPUs (AMD EPYC).", "pydefect, finite-size charge corrections, 9 runs: 2 to 3 s each on 4 vCPUs, summing to 20 s.", "Its runs, timed or not, include those on the perfect crystal, and any on an element, but not those behind its hull of competing phases."]}}